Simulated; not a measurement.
{"formula": "Cr2VS4", "space_group": "Cm", "property": "magnetic ground state among collinear orders", "method": {"name": "r²SCAN", "program": "dft", "known_error": "On insulators without a U in our tests, it told rightly whether a magnet has a net moment or is an antiferromagnet in 124 of 135, missed measured ordered moments by 0.4 μB on average, and gave an order to 9 of 22 that really have none. Its competing phases and elements may have used any of our builds. Put on one zero, their energies agreed within 0.13 meV per atom in nine of ten, but about one magnetic run in fifty ended in another state."}, "notes": ["The moments are spins alone, and a site's is that within a sphere whose radius is about 0.4 of its atom's shortest bond.", "A label such as Cr1 counts that element's sites, in the structure's order."], "caution": "Some of these results are doubtful; see the notes after them.", "values": {"magnetic_order": "antiferromagnetic", "kind_of_order_is_decided_in_this_method": true, "net_moment_μB_per_formula_unit": 0.0, "site_moments_μB": {"Cr1": [2.58, -2.58], "Cr2": [2.68, -2.68], "V": [1.97, -1.97]}, "list_of_orders": [{"order": "spins opposed in all of the Cr2–V pairs at 2.84 Å, all of the Cr1–Cr2 pairs at 3.01 Å, all of the Cr1–V pairs at 3.14 Å, all at 3.80 Å, none of the Cr2–V pairs at 4.30 Å, all at 4.48 Å, none at 4.50 Å, all of the Cr1–Cr2 pairs at 4.59 Å and none of the Cr1–V pairs at 5.28 Å", "energy_meV_per_magnetic_atom": -3.6}, {"order": "spins opposed in all of the Cr2–V pairs at 2.84 Å, none of the Cr1–Cr2 pairs at 3.01 Å, all of the Cr1–V pairs at 3.14 Å, none at 3.80 Å, all of the Cr2–V pairs at 4.30 Å, all at 4.48 Å, none at 4.50 Å, none of the Cr1–Cr2 pairs at 4.59 Å and none of the Cr1–V pairs at 5.28 Å", "energy_meV_per_magnetic_atom": -0.2}, {"order": "Cr opposed to V (spins opposed in all of the Cr2–V pairs at 2.84 Å, none of the Cr1–Cr2 pairs at 3.01 Å, all of the Cr1–V pairs at 3.14 Å, all at 3.80 Å, all of the Cr2–V pairs at 4.30 Å, all at 4.48 Å, all at 4.50 Å, none of the Cr1–Cr2 pairs at 4.59 Å and all of the Cr1–V pairs at 5.28 Å)", "energy_meV_per_magnetic_atom": 0}, {"order": "the ground state's order (spins opposed in all of the Cr2–V pairs at 2.84 Å, all of the Cr1–Cr2 pairs at 3.01 Å, half of the Cr1–V pairs at 3.14 Å, half at 3.80 Å, half of the Cr2–V pairs at 4.30 Å, none at 4.48 Å, half at 4.50 Å, none of the Cr1–Cr2 pairs at 4.59 Å and all of the Cr1–V pairs at 5.28 Å)", "energy_meV_per_magnetic_atom": 22}]}, "structure": {"cell": {"a": 12.637, "b": 3.417, "c": 6.069, "beta": 117.85}, "sites": [["Cr", "2a", 0, 0, 0], ["Cr", "2a", 0.2648, 0, 0.2825], ["V", "2a", 0.5204, 0, 0.5614], ["S", "2a", 0.1377, 0, 0.8425], ["S", "2a", 0.3807, 0, 0.7339], ["S", "2a", 0.6302, 0, 0.3092], ["S", "2a", 0.8897, 0, 0.2449]], "relaxed_in": "r²SCAN", "starting_structure": "a calculated one from the Materials Project"}, "ground_state": {"method": "r²SCAN", "program": "dft", "energy_above_hull_meV_per_atom": 45}, "notes_on_the_results": {"notes": ["By their coarse meshes of k-points, the list's energies can be several meV off.", "The crystal lies 45 meV per atom above another structure of this formula, one from the Materials Project in space group C2/m.", "Spins are opposed in all of the Cr2–V pairs at 2.86 Å and in all of the Cr1–Cr2 pairs at 2.96 Å.", "This is the lowest state found from 25 collinear starts. The list's distances and energies, per Cr or V atom, are from rougher runs with fewer k-points, on the structure relaxed from parallel spins. With the two compared states relaxed and with the full k-points, this state lies 22 meV per Cr or V atom below the state that parallel spins led to. The order that is lowest in the list ends 11.8 meV per Cr or V atom above this one. Some spins of a parallel start turned over by themselves, so there is no relaxed parallel state to compare with. The list leaves out further states, from +5.1 up. In the list, the state at 0 is a metal.", "In its magnetic order, a distortion strains the crystal by up to 0.4% and shifts atoms by up to 0.07 Å, which is averaged out in the structure that is given. Before that averaging, Cr1 has 6 S at 2.34 to 2.53 Å; V has 6 S at 2.37 to 2.55 Å.", "Without a U, the gap in r²SCAN of a compound with moments on an open d shell can be several times too narrow."]}}